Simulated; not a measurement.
{"formula": "WRuIr6", "space_group": "P4/mmm", "property": "Bader charges", "method": {"name": "r²SCAN, with Bader's analysis of the density", "program": "our DFT code", "known_error": "In our tests on over 100 crystals, our DFT code's and VASP's mean charges of an element differed by 0.01 e in the median, and by about 0.3 e at most, in perchlorates, where our DFT code's match a calculation with all the electrons."}, "notes": ["A Bader charge is not an oxidation state: in a salt it's usually smaller, and in an alloy it also counts how the atoms share the space.", "Our own script averages the atoms' charges, and gives any maximum of the density on a bond between two like atoms of a non-metal or metalloid to those atoms.", "Electrons between the atoms, as in an electride, count as an atom's unless the density has a maximum there.", "The values leave out spin–orbit coupling."], "values": {"mean_charges_e": {"W": 1.32, "Ru": 0.36, "Ir": -0.28}, "mean_basin_volumes_Å3": {"W": 11.9, "Ru": 12.7, "Ir": 14.9}}, "structure": {"cell": {"a": 5.447, "c": 3.847}, "sites": [["W", "1a", 0, 0, 0], ["Ru", "1c", 0.5, 0.5, 0], ["Ir", "2f", 0, 0.5, 0], ["Ir", "4k", 0.25, 0.25, 0.5]], "relaxed_in": "r²SCAN", "starting_structure": "a calculated one from the Alexandria database"}, "ground_state": {"method": "r²SCAN", "program": "our DFT code", "energy_above_hull_meV_per_atom": 54, "magnetic_order": "none"}, "run_times": {"this_property": ["Our DFT code, r²SCAN single point with Bader charges (8 atoms, 784 k-points): 33 s on 4 vCPUs (Intel Xeon)."]}}